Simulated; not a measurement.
{"series": "A molecule parts over two of the surface's atoms (the etchant: Cl₂; the proton's relay: none; the surface: bare GaAs(110); the atoms to which its halves are drawn: Ga and As; the earlier steps' gas: Cl₂)", "what_changes": "the number of earlier steps on that atom", "about": "These values are gathered from the members' own records, and the series may have further members that aren't given here. A pair of members is compared in the methods that have both. The methods disagree on it if two put it in opposite orders, each by more than any stated margin, and it's otherwise too close to tell if one is within that margin. Signs are counted likewise. A percentage is null where the mean size is within the margin. Agreement between methods doesn't show that they're right.", "quantities": [{"quantity": "the reaction energy, in eV", "methods_and_checks": ["Plane-wave PAW DFT on slabs in VASP 6.6.1, with no zero-point terms. A learned potential proposed the structures, r²SCAN+rVV10 converged them, and any other method is a single point on those. This sort of step hasn't been checked against measurements. Where 17 saddles from the same search were set against experiments, mostly for small molecules on silicon and metals, r²SCAN+rVV10's energy from the gas was off by 0.38 eV on average (70% of their mean size), and too low in 16. These checks, and any counts of repeated searches, are from calculations in our DFT code, another code. The quickest 26 of 28 steps that were searched afresh in both codes had the same sort of outcome, though in one a search found only a part of the path. Their r²SCAN+rVV10 barriers and other energies differed by a mean 0.018 eV (under 2%), and by at most 0.05 eV but for two reaction energies (0.13 and 0.28 eV), whose searches probably found different products. The other 2 weren't compared. RPBE has no dispersion term, so can put a state that dispersion binds, as it does a large adsorbed molecule, far too high. The methods' agreement is therefore also counted without it."], "members": [{"member": "1", "note": "Its own record lists a doubt. On its path the gas has already split at other atoms by the path's start, at -2.81 eV in r²SCAN+rVV10, and the way on to the named cation is uphill. In its path's product the new halogen also bridges to a second cation, Ga50. Its path ends as *GaCl–Cl + Cl (on 1 As), where Cl63 is shared with Ga50.", "r²SCAN+rVV10": -2.28, "HSE06-D3(BJ)": -2.12, "rev-vdW-DF2": -2.19, "RPBE": -1.44}, {"member": "2", "note": "Its own record lists a doubt. On its path the gas has already split at other atoms by the path's start, at -3.36 eV in r²SCAN+rVV10, and the way on to the named cation is uphill. In its path's product the new halogen also bridges to a second cation, Ga53. Its path ends as *GaCl₂–Cl + Cl (on 1 As), where Cl65 is shared with Ga53.", "r²SCAN+rVV10": -3.23, "HSE06-D3(BJ)": -3.16, "rev-vdW-DF2": -3.07, "RPBE": -2.39}], "agreement": {"margin": 0.03, "all methods but RPBE": {"on_each_member's_sign": {"agree": 2, "disagree": 0}, "on_each_pair's_order": {"agree": 1, "disagree": 0}}, "all methods": {"on_each_member's_sign": {"agree": 2, "disagree": 0}, "on_each_pair's_order": {"agree": 1, "disagree": 0}}, "HSE06-D3(BJ) against r²SCAN+rVV10": {"on_each_member's_sign": {"agree": 2, "disagree": 0}, "on_each_pair's_order": {"agree": 1, "disagree": 0}, "mean_difference": 0.115, "mean_absolute_difference_as_percent_of_the_mean_size": 4.2, "mean_absolute_difference_in_changes_between_members_as_percent_of_their_mean_size": 9.5}, "rev-vdW-DF2 against r²SCAN+rVV10": {"on_each_member's_sign": {"agree": 2, "disagree": 0}, "on_each_pair's_order": {"agree": 1, "disagree": 0}, "mean_difference": 0.125, "mean_absolute_difference_as_percent_of_the_mean_size": 4.5, "mean_absolute_difference_in_changes_between_members_as_percent_of_their_mean_size": 7.4}, "RPBE against r²SCAN+rVV10": {"on_each_member's_sign": {"agree": 2, "disagree": 0}, "on_each_pair's_order": {"agree": 1, "disagree": 0}, "mean_difference": 0.84, "mean_absolute_difference_as_percent_of_the_mean_size": 30.5, "mean_absolute_difference_in_changes_between_members_as_percent_of_their_mean_size": 0.0}}}]}